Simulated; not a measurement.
{"material": "amorphous PTaO₅ on monolayer WSe₂", "family": "amorphous insulators on monolayer channels", "design": {"channel": "WSe2", "host": "P", "guest": "Ta", "share": 0.5, "nitrogen": 0}, "what": "one periodic stack of amorphous PTaO₅ and monolayer WSe₂, with two interfaces", "formula": "Ta18W12H8O94P18Se24", "method": "A stack is periodic, with one perfect trigonal prismatic sheet of 12 formula units between the two faces of a film of the insulator. The film was melted and quenched alone by the learned potential PET-MAD, with every mass set to 25 u, and four hydrogens on each face, which extra anions balance (two H₂O in an oxide). Restraints kept it within 21 Å, the anions apart, and each hydrogen on an anion near its face. That potential, with D3's dispersion, laid the sheet on the film and set the stack's height. Then r²SCAN+rVV10 relaxed its atoms for up to about eight steps at Γ, and r²SCAN at one other k-point lined up the sheet and the film's middle by the potentials at their atoms. The insulator's edges are medians over 6 cells of the glass alone, which PET-MAD quenched and r²SCAN relaxed. They are from PBE0 with 1/ε∞ of exact exchange, in one snapshot of PET-MAD's zero-point and 300 K vibrations. The sheet is cut from the 2H crystal, as r²SCAN+rVV10 relaxes that. Its edges are the free sheet's in HSE06, each moved as spin–orbit coupling moves r²SCAN's. The code is our DFT code, but for the crystal, the spin–orbit shifts and the glass's ε∞, which are VASP's.", "check_against_measurements": {"summary": "This method failed its check, against 20 barriers for holes by photoemission on MoS₂ and WS₂ of one or more layers. A change of insulator was 1.31 eV off (root mean square), where 0.5 was allowed and predicting no change gives 1.28. The values were 1.0 eV off, and the worst, one each of TiO₂ and ZnO, 2.5 eV. Three changes of channel on silica were 0.95 eV off, against 0.57. Six conduction edges by internal photoemission were from 0.4 eV too low to 1.4 eV too high. These figures are from before hydrogen was tethered to the anions in the melt. The channel's gap, which the barrier for electrons subtracts, is unchecked, as are the density, the permittivity and the bonds.", "properties": {}}, "caveats": ["The barriers rest on the dipoles of the film's faces, which the potential and the assumed amount of hydrogen set, and the standard errors leave that out. The potential feels no long-range field, and nothing keeps a film unpolarised. So a stack's barriers are for the film's middle, between faces whose own can differ by 2 eV. An insulator that is grown on a sheet may meet it quite differently, and its screening of the sheet's gap isn't included.", "A stack has a gap if r²SCAN gives it over 0.3 eV at its one k-point. The others are averaged in, and the mean is unsound if they are the majority.", "By our own rule, a cell is partly crystallised if its cations' strongest Bragg peak is over half a perfect crystal's. Glassy ones have 0.15 to 0.4 of it, and some lie between.", "The hybrid's gaps of these glasses can miss those of real films by about 2 eV either way. Silica's is 9.9 eV against a measured 8.9 (Afanas'ev and Stesmans, 2000).", "The quick quench leaves defects in some films, such as molecules of water, or silicon with under four anions."], "this_stack": {"electron_barrier_ev": 0.609, "hole_barrier_ev": 4.032, "r2scan_gap_at_one_k_point_ev": 1.356}, "mean_of_all_stacks": {"electron_barrier_ev": 0.126, "hole_barrier_ev": 4.515, "percent_with_a_gap": 87.5}, "partly_crystallised": false, "strongest_bragg_peak_of_the_cations": 0.346, "closest_pair_across_without_hydrogen": {"atoms": "Se–O", "angstrom": 3.11}, "hydrogens_on_no_anion": 0, "quench_ps": 13.8, "structure_from_learned_potential": {"lattice_angstrom": [[11.424, 0.0, 0.0], [-5.712, 9.894, 0.0], [0.0, 0.0, 28.396]], "sites_fractional": [["W", 0.1736, 0.668, 0.0567], ["Se", 0.8403, 0.3355, 0.9972], ["Se", 0.8392, 0.3349, 0.1143], ["W", 0.3404, 0.002, 0.0562], ["Se", 0.0082, 0.6689, 0.9983], ["Se", 0.0055, 0.6666, 0.1143], ["W", 0.1732, 0.169, 0.0562], ["Se", 0.8403, 0.8343, 0.9974], ["Se", 0.8391, 0.835, 0.1143], ["W", 0.3401, 0.5017, 0.0563], ["Se", 0.0068, 0.1685, 0.9975], ["Se", 0.0056, 0.1681, 0.1147], ["W", 0.5063, 0.8346, 0.0564], ["Se", 0.1735, 0.5018, 0.9977], ["Se", 0.1729, 0.5008, 0.1149], ["W", 0.5065, 0.3356, 0.0561], ["Se", 0.1735, 0.0019, 0.9977], ["Se", 0.1741, 0.0026, 0.1145], ["W", 0.6725, 0.6678, 0.056], ["Se", 0.3398, 0.3353, 0.9975], ["Se", 0.3398, 0.3352, 0.1149], ["W", 0.8397, 0.0015, 0.0559], ["Se", 0.5062, 0.6681, 0.9975], ["Se", 0.5067, 0.6684, 0.1151], ["W", 0.6735, 0.1687, 0.0557], ["Se", 0.3389, 0.8341, 0.9983], ["Se", 0.3403, 0.8357, 0.1151], ["W", 0.8395, 0.5013, 0.0557], ["Se", 0.5062, 0.1687, 0.9974], ["Se", 0.5075, 0.1689, 0.1144], ["W", 0.0066, 0.8348, 0.0561], ["Se", 0.6733, 0.5018, 0.9973], ["Se", 0.6735, 0.502, 0.1146], ["W", 0.0062, 0.3348, 0.0561], ["Se", 0.6726, 0.0011, 0.9974], ["Se", 0.6736, 0.0023, 0.1146], ["O", 0.0678, 0.4518, 0.3], ["O", 0.1574, 0.58, 0.7976], ["Ta", 0.789, 0.9317, 0.5859], ["P", 0.7404, 0.014, 0.3036], ["O", 0.4595, 0.9794, 0.4229], ["Ta", 0.3602, 0.0855, 0.2914], ["Ta", 0.6771, 0.1397, 0.7401], ["Ta", 0.9055, 0.0274, 0.7089], ["O", 0.5927, 0.5284, 0.6988], ["O", 0.833, 0.6597, 0.2809], ["O", 0.5527, 0.3579, 0.5307], ["Ta", 0.583, 0.8344, 0.7586], ["P", 0.0786, 0.9835, 0.6321], ["O", 0.6371, 0.5068, 0.7868], ["Ta", 0.058, 0.1018, 0.3157], ["O", 0.4111, 0.1317, 0.227], ["P", 0.5629, 0.4057, 0.8253], ["O", 0.2132, 0.0631, 0.6072], ["O", 0.8747, 0.5974, 0.9059], ["Ta", 0.7196, 0.3001, 0.3388], ["O", 0.5916, 0.7903, 0.5745], ["O", 0.2383, 0.9748, 0.433], ["O", 0.8875, 0.4884, 0.8095], ["O", 0.3367, 0.7332, 0.8555], ["O", 0.4727, 0.6527, 0.3645], ["O", 0.8613, 0.4818, 0.3724], ["O", 0.8264, 0.375, 0.2781], ["O", 0.1679, 0.9425, 0.8703], ["O", 0.5731, 0.1437, 0.6293], ["P", 0.5913, 0.118, 0.4394], ["O", 0.0495, 0.8438, 0.6463], ["O", 0.5546, 0.2069, 0.7464], ["O", 0.691, 0.5417, 0.4699], ["O", 0.4778, 0.5639, 0.6197], ["O", 0.0006, 0.4652, 0.7227], ["O", 0.5243, 0.1767, 0.4752], ["O", 0.8172, 0.8126, 0.5316], ["O", 0.7937, 0.5465, 0.5492], ["Ta", 0.1435, 0.7313, 0.6463], ["O", 0.5221, 0.4684, 0.8661], ["O", 0.3535, 0.2997, 0.7248], ["O", 0.0735, 0.0425, 0.3813], ["Ta", 0.0449, 0.9266, 0.4297], ["O", 0.7479, 0.0747, 0.5888], ["O", 0.0521, 0.979, 0.4956], ["O", 0.8469, 0.3378, 0.8809], ["Ta", 0.0754, 0.3871, 0.6803], ["O", 0.2274, 0.9063, 0.2668], ["O", 0.3421, 0.0678, 0.693], ["O", 0.6339, 0.8559, 0.3169], ["O", 0.7604, 0.2399, 0.799], ["O", 0.658, 0.357, 0.8469], ["O", 0.3965, 0.6975, 0.7731], ["O", 0.8716, 0.8583, 0.7322], ["P", 0.797, 0.355, 0.8352], ["O", 0.8674, 0.0383, 0.3319], ["O", 0.6726, 0.2287, 0.5467], ["O", 0.8887, 0.2848, 0.3553], ["O", 0.0229, 0.1608, 0.257], ["O", 0.092, 0.7764, 0.8024], ["P", 0.2967, 0.6147, 0.8136], ["P", 0.8947, 0.9329, 0.4996], ["Ta", 0.0329, 0.6257, 0.383], ["O", 0.3046, 0.8837, 0.6257], ["O", 0.109, 0.2888, 0.3471], ["O", 0.2372, 0.7699, 0.4027], ["Ta", 0.0388, 0.7869, 0.2674], ["P", 0.7101, 0.5986, 0.3118], ["O", 0.6927, 0.0906, 0.4579], ["O", 0.3329, 0.9831, 0.3524], ["O", 0.5928, 0.5806, 0.546], ["O", 0.6677, 0.748, 0.7925], ["P", 0.9718, 0.4516, 0.2594], ["P", 0.544, 0.2154, 0.5293], ["O", 0.9894, 0.7439, 0.4181], ["O", 0.8665, 0.6298, 0.739], ["O", 0.9926, 0.3721, 0.2189], ["O", 0.7643, 0.0208, 0.7535], ["O", 0.7245, 0.7028, 0.3537], ["O", 0.2136, 0.0252, 0.7837], ["O", 0.7594, 0.2113, 0.6845], ["O", 0.2525, 0.16, 0.3036], ["O", 0.2529, 0.4117, 0.672], ["O", 0.5599, 0.9236, 0.8247], ["O", 0.992, 0.6377, 0.5992], ["O", 0.7721, 0.4234, 0.6264], ["Ta", 0.7691, 0.2374, 0.6116], ["O", 0.008, 0.8143, 0.2046], ["P", 0.4279, 0.8879, 0.847], ["O", 0.6153, 0.7568, 0.7081], ["O", 0.0141, 0.9235, 0.2954], ["O", 0.533, 0.963, 0.7302], ["O", 0.5906, 0.6193, 0.2899], ["P", 0.5921, 0.7116, 0.3352], ["Ta", 0.3725, 0.1642, 0.7505], ["O", 0.4325, 0.2861, 0.6353], ["Ta", 0.4242, 0.4177, 0.6691], ["P", 0.5991, 0.6654, 0.5917], ["O", 0.0168, 0.5932, 0.2436], ["O", 0.4358, 0.2767, 0.8101], ["Ta", 0.7182, 0.6702, 0.7414], ["P", 0.1902, 0.9161, 0.8218], ["O", 0.0664, 0.7055, 0.3267], ["Ta", 0.3908, 0.0848, 0.628], ["O", 0.863, 0.9014, 0.4461], ["O", 0.1348, 0.7337, 0.7117], ["O", 0.5408, 0.2088, 0.31], ["O", 0.4499, 0.9595, 0.8957], ["P", 0.8697, 0.5029, 0.5864], ["O", 0.9587, 0.2951, 0.6319], ["P", 0.3138, 0.9231, 0.4017], ["O", 0.6332, 0.222, 0.3985], ["O", 0.9037, 0.4014, 0.5656], ["O", 0.0739, 0.0594, 0.6762], ["Ta", 0.0125, 0.6099, 0.7599], ["O", 0.4173, 0.1186, 0.5549], ["O", 0.9751, 0.9784, 0.5967], ["O", 0.8075, 0.9782, 0.6551], ["O", 0.1551, 0.5744, 0.6478], ["O", 0.6624, 0.4559, 0.3266], ["O", 0.3458, 0.9345, 0.8163], ["O", 0.3223, 0.5123, 0.8348], ["O", 0.6787, 0.0958, 0.3229], ["O", 0.7649, 0.024, 0.252], ["O", 0.7358, 0.7333, 0.6159], ["P", 0.0402, 0.3723, 0.3498], ["O", 0.0094, 0.2232, 0.7182], ["P", 0.6643, 0.5124, 0.5196], ["O", 0.1006, 0.4908, 0.385], ["O", 0.8705, 0.0387, 0.5231], ["H", 0.4979, 0.2039, 0.2171], ["H", 0.0689, 0.8752, 0.1809], ["H", 0.9235, 0.1046, 0.2478], ["H", 0.0107, 0.3006, 0.2303], ["H", 0.9433, 0.6613, 0.8851], ["H", 0.536, 0.9827, 0.9099], ["H", 0.4504, 0.4889, 0.8559], ["H", 0.8774, 0.5141, 0.9022]]}, "structure_after_r2scan": {"lattice_angstrom": [[11.424, 0.0, 0.0], [-5.712, 9.894, 0.0], [0.0, 0.0, 28.396]], "sites_fractional": [["W", 0.1444, 0.6462, 0.0495], ["Se", 0.8103, 0.3132, 0.9906], ["Se", 0.8105, 0.3132, 0.1084], ["W", 0.3113, 0.9793, 0.0491], ["Se", 0.9779, 0.6456, 0.9907], ["Se", 0.9773, 0.646, 0.108], ["W", 0.1442, 0.1479, 0.0489], ["Se", 0.8113, 0.8131, 0.9898], ["Se", 0.8107, 0.8133, 0.1077], ["W", 0.3111, 0.48, 0.049], ["Se", 0.9778, 0.1477, 0.9901], ["Se", 0.9772, 0.1463, 0.1081], ["W", 0.4769, 0.8128, 0.0491], ["Se", 0.1437, 0.4796, 0.9904], ["Se", 0.1448, 0.4797, 0.1081], ["W", 0.4775, 0.3142, 0.0493], ["Se", 0.1445, 0.9802, 0.9902], ["Se", 0.145, 0.9812, 0.1068], ["W", 0.6446, 0.6469, 0.0488], ["Se", 0.3113, 0.3138, 0.99], ["Se", 0.3107, 0.3139, 0.108], ["W", 0.8117, 0.9799, 0.0489], ["Se", 0.4776, 0.6466, 0.99], ["Se", 0.4779, 0.6467, 0.1078], ["W", 0.6446, 0.1473, 0.0495], ["Se", 0.3095, 0.812, 0.9904], ["Se", 0.311, 0.813, 0.1083], ["W", 0.8104, 0.4794, 0.0493], ["Se", 0.4776, 0.1475, 0.9906], ["Se", 0.4777, 0.147, 0.1079], ["W", 0.9771, 0.8126, 0.0489], ["Se", 0.6445, 0.4798, 0.9901], ["Se", 0.6442, 0.4807, 0.1081], ["W", 0.977, 0.3132, 0.0494], ["Se", 0.6441, 0.9803, 0.9905], ["Se", 0.6447, 0.9795, 0.1078], ["O", 0.0591, 0.4638, 0.2962], ["O", 0.1787, 0.5868, 0.8034], ["Ta", 0.8038, 0.9281, 0.5919], ["P", 0.7346, 0.035, 0.3026], ["O", 0.4553, 0.9962, 0.4234], ["Ta", 0.3563, 0.1056, 0.2891], ["Ta", 0.6943, 0.1328, 0.7443], ["Ta", 0.9246, 0.0217, 0.7148], ["O", 0.6109, 0.5211, 0.7036], ["O", 0.8262, 0.6786, 0.2785], ["O", 0.5714, 0.3552, 0.5417], ["Ta", 0.5997, 0.8286, 0.761], ["P", 0.0931, 0.9746, 0.6368], ["O", 0.655, 0.4991, 0.7915], ["Ta", 0.0517, 0.1179, 0.3131], ["O", 0.4047, 0.1573, 0.227], ["P", 0.5851, 0.4, 0.8311], ["O", 0.2273, 0.0541, 0.6117], ["O", 0.8575, 0.6523, 0.8889], ["Ta", 0.7139, 0.3178, 0.3386], ["O", 0.6061, 0.7853, 0.5811], ["O", 0.2363, 0.9965, 0.4311], ["O", 0.9078, 0.4857, 0.8138], ["O", 0.3625, 0.7428, 0.8586], ["O", 0.4693, 0.6751, 0.3631], ["O", 0.8563, 0.4987, 0.3718], ["O", 0.8172, 0.393, 0.2778], ["O", 0.1795, 0.9317, 0.8743], ["O", 0.5888, 0.1439, 0.635], ["P", 0.593, 0.131, 0.4386], ["O", 0.0646, 0.8352, 0.6511], ["O", 0.5654, 0.1901, 0.753], ["O", 0.7041, 0.5234, 0.4755], ["O", 0.4962, 0.5553, 0.6236], ["O", 0.0223, 0.4609, 0.728], ["O", 0.537, 0.1867, 0.48], ["O", 0.8309, 0.8216, 0.534], ["O", 0.811, 0.5483, 0.5559], ["Ta", 0.1631, 0.7264, 0.6513], ["O", 0.547, 0.4634, 0.8723], ["O", 0.3743, 0.2966, 0.7309], ["O", 0.0617, 0.0529, 0.3788], ["Ta", 0.042, 0.9442, 0.4285], ["O", 0.7564, 0.0663, 0.5976], ["O", 0.0609, 0.9933, 0.4962], ["O", 0.8752, 0.3315, 0.8836], ["Ta", 0.0918, 0.3814, 0.6848], ["O", 0.2215, 0.9214, 0.2677], ["O", 0.3549, 0.0635, 0.6988], ["O", 0.6269, 0.876, 0.3142], ["O", 0.7808, 0.2385, 0.8017], ["O", 0.6826, 0.3541, 0.8522], ["O", 0.4146, 0.6941, 0.7768], ["O", 0.8888, 0.8516, 0.7375], ["P", 0.8213, 0.351, 0.8395], ["O", 0.8603, 0.055, 0.3302], ["O", 0.6861, 0.2179, 0.5505], ["O", 0.8835, 0.3024, 0.3534], ["O", 0.0139, 0.177, 0.2555], ["O", 0.1023, 0.7768, 0.8036], ["P", 0.3176, 0.6185, 0.819], ["P", 0.9067, 0.9471, 0.5037], ["Ta", 0.0287, 0.6433, 0.3816], ["O", 0.3246, 0.88, 0.6313], ["O", 0.1037, 0.306, 0.3449], ["O", 0.2347, 0.7915, 0.3999], ["Ta", 0.0332, 0.8038, 0.2642], ["P", 0.7054, 0.6192, 0.3104], ["O", 0.6951, 0.0982, 0.4525], ["O", 0.3361, 0.0082, 0.3515], ["O", 0.6121, 0.5824, 0.5487], ["O", 0.6836, 0.7429, 0.7963], ["P", 0.9608, 0.4676, 0.2573], ["P", 0.5583, 0.2108, 0.5349], ["O", 0.986, 0.7631, 0.4168], ["O", 0.884, 0.6231, 0.7428], ["O", 0.9749, 0.3889, 0.2152], ["O", 0.7814, 0.0135, 0.7585], ["O", 0.721, 0.7266, 0.3515], ["O", 0.2206, 0.0264, 0.7894], ["O", 0.7773, 0.2117, 0.6894], ["O", 0.245, 0.1756, 0.3017], ["O", 0.2698, 0.4061, 0.6773], ["O", 0.5759, 0.9329, 0.8233], ["O", 0.0118, 0.6316, 0.604], ["O", 0.7889, 0.4215, 0.632], ["Ta", 0.7835, 0.2338, 0.6166], ["O", 0.0076, 0.8316, 0.2021], ["P", 0.446, 0.8969, 0.8475], ["O", 0.632, 0.7474, 0.7114], ["O", 0.0065, 0.9409, 0.2919], ["O", 0.5547, 0.9558, 0.7295], ["O", 0.5845, 0.6385, 0.2887], ["P", 0.5873, 0.7328, 0.3331], ["Ta", 0.387, 0.1581, 0.7571], ["O", 0.4444, 0.2779, 0.6409], ["Ta", 0.4411, 0.412, 0.6745], ["P", 0.6163, 0.6603, 0.5962], ["O", 0.0083, 0.6104, 0.2425], ["O", 0.4567, 0.2707, 0.8164], ["Ta", 0.7354, 0.6629, 0.7466], ["P", 0.2007, 0.9132, 0.8249], ["O", 0.0555, 0.7211, 0.3256], ["Ta", 0.4052, 0.0796, 0.6339], ["O", 0.8655, 0.9228, 0.4509], ["O", 0.1551, 0.728, 0.7162], ["O", 0.5367, 0.2297, 0.3105], ["O", 0.4675, 0.9766, 0.8937], ["P", 0.8861, 0.4997, 0.5918], ["O", 0.9741, 0.2918, 0.6361], ["P", 0.3122, 0.9447, 0.4], ["O", 0.6288, 0.2389, 0.3996], ["O", 0.9145, 0.3957, 0.5697], ["O", 0.0897, 0.0514, 0.681], ["Ta", 0.0309, 0.6059, 0.7651], ["O", 0.4317, 0.1124, 0.5601], ["O", 0.9895, 0.9706, 0.6016], ["O", 0.8256, 0.9709, 0.6611], ["O", 0.1728, 0.5683, 0.6525], ["O", 0.6583, 0.4782, 0.3267], ["O", 0.356, 0.9334, 0.8161], ["O", 0.3418, 0.516, 0.8408], ["O", 0.6717, 0.1146, 0.323], ["O", 0.7584, 0.0509, 0.2509], ["O", 0.7541, 0.7271, 0.6194], ["P", 0.0348, 0.3894, 0.3467], ["O", 0.0271, 0.218, 0.723], ["P", 0.68, 0.5057, 0.5258], ["O", 0.0983, 0.5103, 0.3808], ["O", 0.8844, 0.0488, 0.5315], ["H", 0.4425, 0.1577, 0.1964], ["H", 0.0527, 0.8814, 0.1737], ["H", 0.9139, 0.1236, 0.2464], ["H", 0.9933, 0.3168, 0.2247], ["H", 0.9455, 0.7284, 0.8822], ["H", 0.5424, 0.988, 0.9135], ["H", 0.4764, 0.4855, 0.8634], ["H", 0.8733, 0.5772, 0.8923]]}, "definitions": "The barrier for holes is the channel's valence edge less the insulator's, and that for electrons is the insulator's conduction edge less the channel's. By our own rule, the glass's valence edge passes over one filled level for every 20 anions, which in oxides usually puts it 0.2 to 0.7 eV under the highest, and with nitrogen can put it further. Its conduction edge passes over up to as many empty levels that are spread over fewer than ten atoms.", "run_times": ["r²SCAN and HSE06 on the channel in our DFT code, 2 runs (3 to 12 atoms): 24 to 45 s each on 16 vCPUs (AMD EPYC, Intel Xeon).", "melt, quench and vibrations of the glass with PET-MAD, 6 runs (105 atoms): 805 to 1,474 s each on 4 vCPUs (AMD EPYC, Intel Xeon).", "r²SCAN relaxation of the glass in our DFT code, 6 runs (105 atoms): 225 to 546 s each on 16 vCPUs (AMD EPYC, Intel Xeon).", "levels of the glass in our DFT code, once with HSE06 and twice with dielectric-dependent PBE0, 6 runs (105 atoms): 241 to 330 s each on 16 vCPUs (AMD EPYC).", "melt and quench of the film with PET-MAD, 16 runs (138 atoms): 1,509 to 2,746 s each on 4 vCPUs (AMD EPYC).", "relaxation of the sheet on the film with PET-MAD and D3, 16 runs (174 atoms): 357 to 805 s each on 4 vCPUs (AMD EPYC, Intel Xeon).", "r²SCAN+rVV10 relaxation of the stack in our DFT code, 16 runs (174 atoms): 94 to 498 s each on 16 vCPUs (AMD EPYC, Intel Xeon)."]}